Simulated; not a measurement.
{"title": "On HfF₄(-111), one Hf atom takes 4 C₂H₅ in exchange for the surface's halide", "sort": "ligand exchange", "process": "A model of a step in thermal atomic layer etching. Materials and reagents are varied systematically, so this pair needn't be a known or workable etch.", "surface": "HfF₄(-111). The reacting atom is one of the top Hf atoms, chosen for its low coordination. It starts with 6 F as neighbours, of which 2 F are terminal.", "notation": "Each energy is that of its equation's right side less the left, so it's negative where energy is released. What isn't in square brackets is a gas.", "series": [{"series": "On fluorides and fluorinated surfaces, a metal atom takes 4 C₂H₅ in exchange for the surface's halide", "what_changes": "the surface", "here": "HfF₄(-111)"}, {"series": "On surfaces of HfF₄, a metal atom takes 4 C₂H₅ in exchange for the surface's halide", "what_changes": "the face or the site", "here": "HfF₄(-111)"}, {"series": "On HfF₄(-111), one Hf atom takes 4 of an anionic ligand in exchange for the surface's halide", "what_changes": "the ligand", "here": "C₂H₅"}, {"series": "On HfF₄(-111), one Hf atom takes one C₂H₅ after another", "what_changes": "their number", "here": 4}, {"series": "On fluorides and fluorinated surfaces, a metal atom takes as many C₂H₅ as its valence", "what_changes": "the surface", "here": "HfF₄(-111)"}], "method": {"slab": "The slab was cut from the crystal, at r²SCAN+rVV10's lattice, as a stoichiometric and nonpolar one whose ending the learned potential PET-MAD chose. Both its sides were relaxed in r²SCAN+rVV10 before its lowest atoms were held. For this record DFT relaxed all but the 69 held atoms of the slab's 195 (Hf₃₉F₁₅₆), in a periodic cell of 12.51 by 15.25 Å at 111° (1.78 nm²) that is 35 Å high.", "dft": "Plane-wave PAW DFT in our DFT code, with a cutoff of 570 eV (around which the plane waves fade out), the Γ point alone, Gaussian smearing of 0.02 eV and a dipole correction. Each gas is one molecule in a box, at the same cutoff. Structures were converged on r²SCAN+rVV10's own forces, to 0.03 eV/Å unless a doubt says otherwise, by our optimiser, in which a learned potential only chooses the next point. Each energy is then a single point with a search for lower electronic states, magnetic ones included. The values in HSE06-D3(BJ), rev-vdW-DF2, RPBE and ωB97M-V are such single points on r²SCAN+rVV10's structures, and not those methods' own minima or saddles. RPBE has no dispersion term, so can put a state that dispersion binds, as it does a large adsorbed molecule, far too high.", "search": "Each changed surface was searched with the potential PET-MAD-S 1.6, learned from r²SCAN without spin, with D3(BJ) added, in 432 to 480 relaxations from random starts, short hot dynamics, ligands placed anew and hops of anions. Only forms in which every ligand is whole and bonded to the reacting atom, and no other metal atom has moved by over 1.6 Å, were counted. Those counts include a deeper search, from new starts and with more moves of anions, for the surface with 3 C₂H₅ on its Hf atom and 3 F fewer, the surface with 4 C₂H₅ on its Hf atom and 4 F fewer and the surface without its Hf atom and 4 F. The vacancy was also searched without the limit on moves, which gained 0.1 eV at most. More starts were then made from these states' forms and their relatives' (with other ligands, or more or fewer, on this slab or a like one), and most were first relaxed and ranked with a second learned potential. Such a start led DFT to the given form of [the surface with 3 C₂H₅ on its Hf atom and 3 F fewer]. This record's counts and times leave out that ranking, and the starts that weren't kept. Molecules' shapes and spins were searched with the learned potential OrbMol-v2. DFT relaxed the lowest one or few of each, and its own lowest is given. A lower form may exist.", "crystal": "The bulk crystal is HfF₄ in the space group C2/c, relaxed in r²SCAN+rVV10, with a 3×3×4 mesh of k-points."}, "known_errors": ["This sort missed our check against the temperatures at which chlorosilanes and TiCl₄ begin to etch fluoride powders, which tests only an order. Over 17 cases, the energy of an atom's whole removal from one flat face in r²SCAN+rVV10 put 28 of 38 like pairs (74%) in the measured order, where the mark was 75% and chance gives 50%. Those cases rest on seven slabs, and no other ligand or sort of surface was tested.", "A search with twice the effort and another seed led DFT to a form of one of the changed surfaces over 0.1 eV lower in 11 of 46 repeated cases (by up to 1.33 eV). Those repeats were made without any deeper search. On halides, slabs with 1.5 to 2.1 times the atoms changed 12 cases' energies by 0.076 eV on average (2.1% of their mean size), and by at most 0.22. VASP, on the same structures and where it found the same total moments, changed 26 cases' energies by 0.035 eV on average (1.3% of their mean size), and by at most 0.18. A finer k-mesh changed 24 cases' energies by 0.007 eV on average (0.2% of their mean size), and by at most 0.08.", "With two or more ligands on the atom, one search alone can miss a far lower form. ", "Molecules and crystals passed our check of the changes between like cases, against measured or tabulated enthalpies, which include the vibrations that these energies lack. r²SCAN+rVV10's mean errors, with their shares of the enthalpies' mean size, were 0.17 eV (5%) for 19 sublimations of halides, 0.10 eV (9%) for 13 gaseous dimers and adducts, 0.31 eV (33%) for 9 gas reactions that each exchange two to four F for Cl (half of it from InF₃ alone) and 0.33 eV (35%) for 4 reactions that form gaseous acetylacetonates. In the first two groups its values mostly lie above the enthalpies. On r²SCAN+rVV10's structures the four shares were 4, 8, 50 and 52% in HSE06-D3(BJ); 11, 10, 39 and 46% in rev-vdW-DF2; 43, 42, 41 and 53% in RPBE; 4, 5, 35 and 24% in ωB97M-V.", "Energies are electronic ones, extrapolated to no smearing, with no zero-point, thermal or entropy terms and no spin–orbit coupling. They hold for this slab and coverage, and the slab's size wasn't varied for this case.", "These are differences between minima. No barrier was calculated, nor any decomposition of the ligands, and each gas is the one written molecule, though some would condense or form larger ones."], "values": [{"quantity": "energy to take up the last ligand from its acid", "definition": "[the surface with 3 C₂H₅ on its Hf atom and 3 F fewer] + C₂H₆ → [the surface with 4 C₂H₅ on its Hf atom and 4 F fewer] + HF", "eV": {"r²SCAN+rVV10": 3.22, "HSE06-D3(BJ)": 3.12, "rev-vdW-DF2": 3.1, "RPBE": 3.51, "ωB97M-V": 3.16}, "agreement": "The 4 methods with dispersion agree on the sign, and span 0.12 eV, or 4% of r²SCAN+rVV10's value. RPBE, without dispersion, has the same sign as r²SCAN+rVV10."}, {"quantity": "energy for the atom to leave with its ligands", "definition": "[the surface with 4 C₂H₅ on its Hf atom and 4 F fewer] → [the surface without its Hf atom and 4 F] + Hf(C₂H₅)₄", "eV": {"r²SCAN+rVV10": 2.07, "HSE06-D3(BJ)": 1.99, "rev-vdW-DF2": 1.51, "RPBE": -0.73, "ωB97M-V": 2.08}, "agreement": "The 4 methods with dispersion agree on the sign, and span 0.57 eV, or 28% of r²SCAN+rVV10's value. RPBE, without dispersion, has the opposite sign to r²SCAN+rVV10."}, {"quantity": "energy for the atom to leave as its plain halide", "definition": "[the starting surface] → [the surface without its Hf atom and 4 F] + HfF₄", "eV": {"r²SCAN+rVV10": 2.96, "HSE06-D3(BJ)": 2.79, "rev-vdW-DF2": 2.35, "RPBE": 1.16, "ωB97M-V": 2.95}, "agreement": "The 4 methods with dispersion agree on the sign, and span 0.61 eV, or 21% of r²SCAN+rVV10's value. RPBE, without dispersion, has the same sign as r²SCAN+rVV10."}, {"quantity": "energy of the whole removal from this site", "definition": "[the starting surface] + 4 C₂H₆ → [the surface without its Hf atom and 4 F] + Hf(C₂H₅)₄ + 4 HF", "eV": {"r²SCAN+rVV10": 13.11, "HSE06-D3(BJ)": 12.48, "rev-vdW-DF2": 12.24, "RPBE": 11.3, "ωB97M-V": 12.9}, "agreement": "The 4 methods with dispersion agree on the sign, and span 0.87 eV, or 7% of r²SCAN+rVV10's value. RPBE, without dispersion, has the same sign as r²SCAN+rVV10."}, {"quantity": "energy of the whole removal from the bulk crystal", "definition": "[one Hf atom's share of the bulk crystal] + 4 C₂H₆ → Hf(C₂H₅)₄ + 4 HF", "eV": {"r²SCAN+rVV10": 12.88, "HSE06-D3(BJ)": 12.06, "rev-vdW-DF2": 11.87, "RPBE": 10.63, "ωB97M-V": 12.72}, "agreement": "The 4 methods with dispersion agree on the sign, and span 1.01 eV, or 8% of r²SCAN+rVV10's value. RPBE, without dispersion, has the same sign as r²SCAN+rVV10."}, {"quantity": "energy to take up the last ligand from another reagent", "definition": "[the surface with 3 C₂H₅ on its Hf atom and 3 F fewer] + Zn(C₂H₅)₂ → [the surface with 4 C₂H₅ on its Hf atom and 4 F fewer] + ZnF(C₂H₅)", "eV": {"r²SCAN+rVV10": 1.9, "HSE06-D3(BJ)": 1.9, "rev-vdW-DF2": 1.84, "RPBE": 2.23, "ωB97M-V": 1.89}, "agreement": "The 4 methods with dispersion agree on the sign, and span 0.06 eV, or 3% of r²SCAN+rVV10's value. RPBE, without dispersion, has the same sign as r²SCAN+rVV10."}, {"quantity": "energy of the whole removal from this site by that reagent", "definition": "[the starting surface] + 4 Zn(C₂H₅)₂ → [the surface without its Hf atom and 4 F] + Hf(C₂H₅)₄ + 4 ZnF(C₂H₅)", "eV": {"r²SCAN+rVV10": 7.84, "HSE06-D3(BJ)": 7.61, "rev-vdW-DF2": 7.17, "RPBE": 6.17, "ωB97M-V": 7.85}, "agreement": "The 4 methods with dispersion agree on the sign, and span 0.68 eV, or 9% of r²SCAN+rVV10's value. RPBE, without dispersion, has the same sign as r²SCAN+rVV10."}], "notes": ["In the search for the surface with 3 C₂H₅ on its Hf atom and 3 F fewer, the learned potential met a form 2.35 eV below the given one, in which a ligand broke up or bonded to another atom than a metal's, and which DFT didn't calculate. That potential is unreliable where electrons pass to such a metal: it put a hydride on ZrF₄ 2.2 eV lower with its H moved to an F, which in r²SCAN+rVV10 is 2.7 eV higher.", "With 3 C₂H₅, a form with a ligand on a neighbouring atom may lie lower.", "In the search for the surface with 4 C₂H₅ on its Hf atom and 4 F fewer, the learned potential met a form 3.15 eV below its own lowest, in which a ligand broke up or bonded to another atom than a metal's, and which DFT didn't calculate. That potential is unreliable where electrons pass to such a metal: it put a hydride on ZrF₄ 2.2 eV lower with its H moved to an F, which in r²SCAN+rVV10 is 2.7 eV higher.", "With 4 C₂H₅, a form with a ligand on a neighbouring atom may lie lower.", "With 4 C₂H₅, a ligand is mainly bonded to a neighbouring Hf atom."], "states": {"about": "All of these are r²SCAN+rVV10's, unless a key names another method. An atom's number is its place in the cell, and a bonded neighbour is any atom within about 1.3 times the sum of the covalent radii. A slab's gap and edges are those of the whole thin slab at its k-points, surface states and underside included, so they aren't the material's own. Where a molecule has no bound empty level, its LUMO is a state of its box. The dipole is the whole cell's, and is positive where its positive end is on top. Numbers differ from state to state. Positions are those of the reacting atom, its ligands and their bonded neighbours, or of the atoms around a vacancy, with the vacuum along +z.", "each": [{"state": "the starting surface", "formula": "Hf₃₉F₁₅₆", "bonded_neighbours_Å": {"Hf13": "F174 1.88, F175 1.88, F153 2.07, F76 2.08, F77 2.09, F82 2.13"}, "bonds_that_tie_it_to_the_surface_Å": {"Hf13": [2.07, 2.08, 2.09, 2.13]}, "bader_charges_e": {"Hf13": 2.89}, "gap_eV": {"r²SCAN+rVV10": 6.02, "HSE06-D3(BJ)": 7.61}, "band_edges_from_the_vacuum_eV": {"r²SCAN+rVV10": {"highest_filled": -10.51, "lowest_empty": -4.49}, "HSE06-D3(BJ)": {"highest_filled": -11.7, "lowest_empty": -4.09}}, "dipole_e_Å": -0.11, "positions_Å": "Hf13 6.33 10.29 19.48; F76 5.63 12.05 18.63; F77 7.32 10.35 17.64; F82 4.81 9.64 18.13; F153 6.89 8.31 19.21; F174 7.81 11.00 20.38; F175 5.08 10.06 20.86"}, {"state": "the surface with 3 C₂H₅ on its Hf atom and 3 F fewer", "formula": "Hf₃₉C₆H₁₅F₁₅₃", "other_starts_relaxed_by_dft_lie_higher_by_eV": [0.19, 0.26, 0.3], "bonded_neighbours_Å": {"Hf13": "F76 2.07, F77 2.15, F82 2.33, C193 2.18, C200 2.18, C207 2.38, C208 2.77, H209 2.24"}, "bonds_that_tie_it_to_the_surface_Å": {"Hf13": [2.07, 2.15, 2.33]}, "ligands'_bonds_to_metal_atoms_Å": ["C₂H₅: C193–Hf13 2.18", "C₂H₅: C200–Hf13 2.18", "C₂H₅: C207–Hf13 2.38, C207–Hf36 2.32"], "rise_from_its_starting_place_Å": 0.14, "bader_charges_e": {"Hf13": 2.5, "C193": -0.5, "C200": -0.5, "C207": -0.57, "sum over the ligands": -1.46}, "gap_eV": {"r²SCAN+rVV10": 2.66, "HSE06-D3(BJ)": 3.72}, "dipole_e_Å": 0.52}, {"state": "the surface with 4 C₂H₅ on its Hf atom and 4 F fewer", "formula": "Hf₃₉C₈H₂₀F₁₅₂", "other_starts_relaxed_by_dft_lie_higher_by_eV": [0.09, 0.19, 0.2], "bonded_neighbours_Å": {"Hf13": "C192 2.19, C199 2.20, C213 2.23, C206 2.80, F151 2.28, F81 2.28, F76 2.42, H209 2.29"}, "bonds_that_tie_it_to_the_surface_Å": {"Hf13": [2.28, 2.28, 2.42]}, "ligands'_bonds_to_metal_atoms_Å": ["C₂H₅: C192–Hf13 2.19", "C₂H₅: C199–Hf13 2.20", "C₂H₅: C206–Hf9 2.17, C206–Hf13 2.80", "C₂H₅: C213–Hf13 2.23"], "rise_from_its_starting_place_Å": 0.45, "bader_charges_e": {"Hf13": 2.37, "C192": -0.43, "C199": -0.41, "C206": -0.44, "C213": -0.44, "sum over the ligands": -1.95}, "gap_eV": {"r²SCAN+rVV10": 1.69, "HSE06-D3(BJ)": 2.69}, "band_edges_from_the_vacuum_eV": {"r²SCAN+rVV10": {"highest_filled": -6.01, "lowest_empty": -4.33}, "HSE06-D3(BJ)": {"highest_filled": -6.62, "lowest_empty": -3.93}}, "dipole_e_Å": 0.07, "positions_Å": "Hf9 4.83 13.21 16.96; Hf13 6.34 10.05 19.92; F76 7.20 10.61 17.73; F81 4.91 9.54 18.21; F151 7.18 8.27 18.78; C192 8.41 10.16 20.63; C193 9.02 11.55 20.39; H194 9.04 9.39 20.18; H195 8.37 9.95 21.70; H196 8.47 12.34 20.91; H197 9.03 11.80 19.32; H198 10.06 11.60 20.73; C199 5.32 8.35 20.89; C200 3.85 8.60 21.22; H201 5.40 7.45 20.27; H202 5.89 8.13 21.80; H203 3.27 8.87 20.33; H204 3.36 7.71 21.64; H205 3.72 9.40 21.95; C206 5.38 12.50 18.93; C207 4.72 13.67 19.65; H208 6.45 12.45 19.11; H209 4.82 11.58 19.14; H210 5.44 14.26 20.22; H211 3.91 13.36 20.31; H212 4.23 14.41 18.97; C213 5.72 11.27 21.68; C214 5.98 10.78 23.11; H215 4.64 11.46 21.56; H216 6.18 12.26 21.56; H217 7.05 10.68 23.30; H218 5.52 9.81 23.30; H219 5.59 11.47 23.86"}, {"state": "C₂H₆", "formula": "C₂H₆", "bonded_neighbours_Å": {"H1": "C2 1.09"}, "bader_charges_e": {"H1": -0.02, "C2": 0.06}}, {"state": "HF", "formula": "HF", "bonded_neighbours_Å": {"H1": "F2 0.92"}, "bader_charges_e": {"H1": 0.72, "F2": -0.72}}, {"state": "the surface without its Hf atom and 4 F", "formula": "Hf₃₈F₁₅₂", "other_starts_relaxed_by_dft_lie_higher_by_eV": [0.0, 0.03, 0.03, 0.12], "bonded_neighbours_Å": {"F170": "Hf32 2.03, Hf9 2.42", "F75": "Hf35 2.17, Hf11 2.18", "Hf9": "8 F at 1.87 to 2.57", "Hf35": "F174 1.87, F149 2.04, F161 2.04, F155 2.13, F139 2.15, F75 2.17, F152 2.21", "Hf32": "F170 2.03, F152 2.04, F79 2.04, F80 2.07, F73 2.10, F154 2.11, F142 2.14", "F149": "Hf35 2.04, Hf20 2.21", "Hf20": "8 F at 1.90 to 2.27"}, "gap_eV": {"r²SCAN+rVV10": 6.05, "HSE06-D3(BJ)": 7.62}, "dipole_e_Å": 0.03, "positions_Å": "Hf9 4.80 12.93 17.19; Hf20 10.87 8.55 17.15; Hf32 4.08 8.89 16.50; Hf35 7.25 6.85 17.81; F75 7.18 8.93 17.17; F149 9.14 7.55 18.10; F170 4.79 10.53 17.47"}, {"state": "Hf(C₂H₅)₄", "formula": "HfC₈H₂₀", "bonded_neighbours_Å": {"Hf1": "C2 2.20, C16 2.20, C9 2.20, C23 2.20"}, "bader_charges_e": {"Hf1": 2.21, "C2": -0.47, "C9": -0.46, "C16": -0.47, "C23": -0.46}, "homo_lumo_gap_eV": {"r²SCAN+rVV10": 4.54, "HSE06-D3(BJ)": 5.45}, "positions_Å": "Hf1 8.77 9.56 8.52; C2 7.41 8.46 7.19; C3 7.08 7.02 7.62; H4 6.49 9.05 7.12; H5 7.85 8.46 6.18; H6 6.63 6.99 8.62; H7 6.38 6.53 6.95; H8 7.97 6.39 7.67; C9 9.99 8.08 9.60; C10 10.92 7.49 8.52; H11 9.34 7.30 10.01; H12 10.58 8.47 10.44; H13 11.67 8.21 8.19; H14 10.37 7.18 7.63; H15 11.46 6.60 8.87; C16 7.58 10.82 9.86; C17 7.37 12.27 9.39; H18 8.05 10.80 10.85; H19 6.60 10.33 9.99; H20 6.89 12.31 8.40; H21 8.32 12.80 9.30; H22 6.74 12.85 10.07; C23 10.14 10.88 7.40; C24 11.13 11.39 8.46; H25 9.58 11.72 6.98; H26 10.67 10.40 6.57; H27 10.62 11.81 9.34; H28 11.79 12.18 8.09; H29 11.78 10.59 8.83"}, {"state": "HfF₄", "formula": "HfF₄", "bonded_neighbours_Å": {"Hf1": "F5 1.89, F2 1.89, F4 1.89, F3 1.89"}, "bader_charges_e": {"Hf1": 2.78, "F5": -0.69}}, {"state": "Zn(C₂H₅)₂", "formula": "ZnC₄H₁₀", "bonded_neighbours_Å": {"Zn1": "C2 1.93, C9 1.93"}, "bader_charges_e": {"Zn1": 0.78, "C9": -0.31}}, {"state": "ZnF(C₂H₅)", "formula": "ZnC₂H₅F", "bonded_neighbours_Å": {"Zn1": "F2 1.74, C3 1.90"}, "bader_charges_e": {"Zn1": 0.99, "F2": -0.72, "C3": -0.27}}]}, "run_times": ["r²SCAN+rVV10 relaxation in our DFT code, with the learned potential PET-MAD choosing the steps, 19 runs (190 to 219 atoms): 114 to 1,067 s each on 16 vCPUs (AMD EPYC, AMD EPYC 9755, Intel Xeon, Intel Xeon 6975P-C).", "r²SCAN+rVV10 single point in our DFT code, with a search for lower electronic states, 19 runs (190 to 219 atoms): 252 to 841 s each on 16 vCPUs (AMD EPYC, AMD EPYC 9755, Intel Xeon).", "search for low forms with the learned potential PET-MAD and D3(BJ), 12 runs (190 to 219 atoms): 3,555 to 8,924 s each on 16 vCPUs (AMD EPYC, Intel Xeon).", "rev-vdW-DF2 single point in our DFT code, with a search for lower electronic states, 5 runs (190 to 219 atoms): 109 to 357 s each on 16 vCPUs (AMD EPYC, AMD EPYC 9755, Intel Xeon).", "RPBE single point in our DFT code, with a search for lower electronic states, 5 runs (190 to 219 atoms): 140 to 354 s each on 16 vCPUs (AMD EPYC 9755, Intel Xeon).", "HSE06-D3(BJ) single point in our DFT code, with a search for lower electronic states (195 atoms): 31 s on one H200.", "ωB97M-V single point in our DFT code, with a search for lower electronic states (195 atoms): 111 s on one H200.", "HSE06-D3(BJ) single point in our DFT code, with a search for lower electronic states, 4 runs (190 to 219 atoms): 33 to 41 s each on one H100.", "ωB97M-V single point in our DFT code, with a search for lower electronic states, 4 runs (190 to 219 atoms): 108 to 163 s each on one H100.", "search for a molecule's low forms with the learned potential OrbMol-v2, 6 runs (2 to 29 atoms): 11 to 86 s each on 8 vCPUs (AMD EPYC, Intel Xeon).", "r²SCAN+rVV10 relaxation of a molecule in our DFT code, with the learned potential OrbMol-v2 choosing the steps, 6 runs (2 to 29 atoms): 12 to 72 s each on 16 vCPUs (AMD EPYC).", "r²SCAN+rVV10 single point of a molecule in our DFT code, with a search for lower electronic states, 5 runs (2 to 15 atoms): 32 to 57 s each on 8 vCPUs (AMD EPYC).", "rev-vdW-DF2 single point of a molecule in our DFT code, with a search for lower electronic states, 5 runs (2 to 15 atoms): 18 to 36 s each on 8 vCPUs (AMD EPYC).", "RPBE single point of a molecule in our DFT code, with a search for lower electronic states, 5 runs (2 to 15 atoms): 9 to 18 s each on 8 vCPUs (AMD EPYC).", "HSE06-D3(BJ) single point of a molecule in our DFT code, with a search for lower electronic states, 2 runs (2 to 8 atoms): 19 to 24 s each on 8 vCPUs (AMD EPYC).", "ωB97M-V single point of a molecule in our DFT code, with a search for lower electronic states, 2 runs (2 to 8 atoms): 65 to 66 s each on 8 vCPUs (AMD EPYC).", "r²SCAN+rVV10 single point of a molecule in our DFT code, with a search for lower electronic states (29 atoms): 72 s on 16 vCPUs (AMD EPYC).", "rev-vdW-DF2 single point of a molecule in our DFT code, with a search for lower electronic states (29 atoms): 36 s on 16 vCPUs (AMD EPYC).", "RPBE single point of a molecule in our DFT code, with a search for lower electronic states (29 atoms): 25 s on 16 vCPUs (AMD EPYC).", "HSE06-D3(BJ) single point of a molecule in our DFT code, with a search for lower electronic states, 4 runs (5 to 29 atoms): 9 to 13 s each on one H200.", "ωB97M-V single point of a molecule in our DFT code, with a search for lower electronic states, 3 runs (9 to 29 atoms): 15 to 26 s each on one H200.", "ωB97M-V single point of a molecule in our DFT code, with a search for lower electronic states (5 atoms): 17 s on one H100.", "r²SCAN+rVV10 single point of the bulk crystal in our DFT code, with a search for lower electronic states (30 atoms): 32 s on 16 vCPUs (AMD EPYC).", "rev-vdW-DF2 single point of the bulk crystal in our DFT code, with a search for lower electronic states (30 atoms): 13 s on 16 vCPUs (AMD EPYC).", "RPBE single point of the bulk crystal in our DFT code, with a search for lower electronic states (30 atoms): 12 s on 16 vCPUs (AMD EPYC).", "HSE06-D3(BJ) single point of the bulk crystal in our DFT code, with a search for lower electronic states (30 atoms): 26 s on one H200.", "ωB97M-V single point of the bulk crystal in our DFT code, with a search for lower electronic states (30 atoms): 43 s on one H200."]}